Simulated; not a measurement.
{"formula": "La3YN4", "space_group": "Pm-3m", "property": "spin–orbit splittings at the band edges", "method": {"name": "r²SCAN with spin–orbit coupling", "program": "dft", "known_error": "In our tests on 11 semiconductors with no atom heavier than tellurium, r²SCAN's split-off energies were typically 5% under the measured ones (in Carrier and Wei, arXiv:cond-mat/0403409), while its gaps are usually too narrow, and its spin splittings have had only one test against measurement (Sakano et al., arXiv:1205.3005)."}, "notes": ["The bands, and so the gap, were made self-consistent with spin–orbit coupling, with no atom moved."], "caution": "The crystal's structure or ground state is in some doubt; see the notes after the results.", "values": {"r²SCAN_gap_without_the_coupling_eV": 0.12, "r²SCAN_gap_with_the_coupling_eV": 0.0}, "structure": {"cell": {"a": 5.217}, "sites": [["La", "3c", 0, 0.5, 0.5], ["Y", "1a", 0, 0, 0], ["N", "1b", 0.5, 0.5, 0.5], ["N", "3d", 0.5, 0, 0]], "relaxed_in": "r²SCAN", "starting_structure": "a calculated one from the Alexandria database"}, "ground_state": {"method": "r²SCAN", "program": "dft", "energy_above_hull_meV_per_atom": 74, "magnetic_order": "none"}, "notes_on_the_results": {"notes": ["With the coupling any gap is under 0.05 eV in this functional, so there are no band edges to tell of.", "HSE06 with the coupling keeps a gap, of 0.48 eV.", "The remaining notes are on the crystal's structure and ground state.", "In r²SCAN, a gap as narrow as this crystal's is often half the real one, or less."]}, "run_times": {"this_property": ["r²SCAN+SOC single point with band energies (8 atoms, 5×5×5 k-mesh, with a search for the band edges over many further k-points): 7 s on 16 vCPUs (AMD EPYC)."]}}